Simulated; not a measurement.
{"formula": "Sb4O2S3", "space_group": "P-1", "property": "Bader charges", "method": {"name": "r²SCAN+rVV10, with Bader's analysis of the density", "program": "our DFT code", "known_error": "In our tests on over 100 crystals, our DFT code's and VASP's mean charges of an element differed by 0.01 e in the median, and by about 0.3 e at most, in perchlorates, where our DFT code's match a calculation with all the electrons."}, "notes": ["Sites are numbered by element in the order of the structure's list, and are given only where an element's atoms differ by 0.05 e or more.", "A Bader charge is not an oxidation state: in a salt it's usually smaller, and in an alloy it also counts how the atoms share the space.", "Our own script averages the atoms' charges, and gives any maximum of the density on a bond between two like atoms of a non-metal or metalloid to those atoms.", "The values leave out spin–orbit coupling.", "The remaining notes are on the crystal's structure and ground state.", "Without spin–orbit coupling, a narrow gap in r²SCAN+rVV10 of a compound of Sb, Te, Hg or Tl can be too wide as well as too narrow."], "values": {"mean_charges_e": {"Sb": 1.29, "O": -1.27, "S": -0.88}, "charges_of_unlike_sites_e": {"Sb1": 0.9, "Sb2": 1.64, "Sb3": 1.84, "Sb4": 0.8, "S1": -0.85, "S2": -0.96, "S3": -0.83}, "mean_basin_volumes_Å3": {"Sb": 24.8, "O": 14.4, "S": 29.0}}, "structure": {"cell": {"a": 5.705, "b": 6.989, "c": 11.256, "alpha": 79.12, "beta": 77.74, "gamma": 84.71}, "sites": [["Sb", "2i", 0.1601, 0.4184, 0.1872], ["Sb", "2i", 0.1355, 0.1336, 0.6181], ["Sb", "2i", 0.2838, 0.6651, 0.5367], ["Sb", "2i", 0.3114, 0.2393, 0.9628], ["O", "2i", 0.1081, 0.6478, 0.4056], ["O", "2i", 0.3772, 0.3624, 0.5642], ["S", "2i", 0.0868, 0.7647, 0.0932], ["S", "2i", 0.2748, 0.0618, 0.4038], ["S", "2i", 0.4075, 0.5513, 0.824]], "relaxed_in": "r²SCAN+rVV10", "starting_structure": "a calculated one from the Alexandria database"}, "ground_state": {"method": "r²SCAN+rVV10", "program": "our DFT code", "energy_above_hull_meV_per_atom": 100, "magnetic_order": "none"}, "run_times": {"this_property": ["Our DFT code, r²SCAN+rVV10 single point with Bader charges (18 atoms, 108 k-points): 17 s on 16 vCPUs (Intel Xeon)."]}}